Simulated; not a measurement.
{"material": "amorphous Ta₅₉Ge₂₁Hf₂₀ oxide", "family": "optical oxide films and glasses", "design": {"base": "Ta", "second": "Hf", "second_percent": 20, "third": "Ge", "third_percent": 21, "fourth": null, "fourth_percent": 0}, "nominal_atomic_percent": {"Ge": 6.37, "Hf": 6.07, "O": 69.65, "Ta": 17.91}, "method": "One cell of this glass, which learned potentials quenched from the melt and DFT then relaxed. One cell's values scatter about the glass's. Springs kept the hot anions from pairing. So fast a quench leaves more disorder than a real glass has, and the composition may really crystallise or unmix. VASP then calculated the cells in r²SCAN+rVV10 at one k-point, without spin. A cell counts as relaxed if no force is over 0.15 eV/Å. A learned potential proposes how the ions follow a strain or a field, and directions in which it slides are pinned. That can leave one cell's modulus a fifth too high. The moduli are Voigt's averages, an upper bound. Neighbours are counted within 1.32 times the cation's usual distance to its three nearest anions, and their means are over the cations. The mean bond length averages each kind of bond's median. The formation energy is from the elements' crystals and molecules, whose runs had their own cutoff and k-meshes, with no correction. The electrons' responses are plain r²SCAN's. The spectrum is of independent electrons on a finer mesh, with the empty bands raised by HSE06's shift. Tauc's line is fitted where α is 30,000 to 200,000 per cm, and no gap is given where it ends well below the cells' lowest transitions. The index is at 633 nm, from ε∞ in a finite field, with that spectrum's dispersion.", "check_against_measurements": {"summary": "Against measurements on dense films and bulk glasses of oxides and oxynitrides, this method's mean error, and its root-mean-square error in a change, were: density 1% low and 5% (45 cases); Young's modulus 18% low and 21% (29 cases); index 1% high and 3% (34 cases); dielectric constant κ 3% low and 37% (76 cases); Tauc gap 13% low and 23% (31 cases, and 1 with no value). Over amorphous materials of all sorts, they were 1% high and 2% for 50 bond lengths, and 1% high and 13% for 53 coordination numbers. No formation energy or thermal conductivity was compared.", "properties": {"density": {"bar": "met", "least_change_taken_as_resolved": "12%"}, "Young's modulus": {"bar": "missed, with an error in a change of 21% (23% among films), against a bar of 11% and 64% for predicting no change", "least_change_taken_as_resolved": "26%"}, "refractive index": {"bar": "missed, with an error in a change of 4.1% among films, against a bar of 3.5% and 19% for predicting no change", "least_change_taken_as_resolved": "7%"}, "dielectric constant κ": {"bar": "missed, with an error in a change of 37% (45% among films), against a bar of 15% and 90% for predicting no change", "least_change_taken_as_resolved": "57%"}, "Tauc gap": {"bar": "missed, with an error in a change of 23%, against a bar of 9% and 39% for predicting no change", "least_change_taken_as_resolved": "26%"}, "mean bond length": {"bar": "missed, with an error in a change of 2.7% among films, against a bar of 2% and 22% for predicting no change", "least_change_taken_as_resolved": "4%"}, "mean coordination number": {"bar": "missed, with an error in a change of 13% (15% among films), against a bar of 10% and 69% for predicting no change", "least_change_taken_as_resolved": "17%"}}}, "atoms_in_the_cell": {"Ge": 6, "Hf": 6, "O": 69, "Ta": 18}, "density_g_per_cm3": 6.77, "youngs_modulus_gpa": 75.055, "mean_coordination": 5.3, "mean_bond_length_angstrom": 1.954, "formation_energy_ev_per_atom": -2.894, "static_dielectric_constant": 12.215, "refractive_index": 1.958, "tauc_gap_ev": 4.939, "bulk_modulus_gpa": 52.702, "shear_modulus_gpa": 29.722, "electronic_dielectric_constant": 3.702, "hse06_gap_between_levels_at_gamma_ev": 4.971, "failures": [], "structure_from_the_learned_potential": {"cubic_cell_side_angstrom": 11.292, "positions_angstrom": {"Ge": [[7.807, 8.657, 3.642], [10.079, 0.052, 10.988], [2.24, 3.575, 3.869], [0.218, 1.387, 3.126], [10.1, 7.624, 2.009], [10.404, 10.459, 8.229]], "Hf": [[4.456, 2.454, 1.195], [2.328, 11.158, 0.517], [7.504, 9.838, 6.881], [0.404, 6.52, 4.279], [2.231, 7.885, 0.646], [9.312, 0.559, 4.991]], "O": [[2.051, 9.521, 10.633], [10.21, 6.244, 3.036], [1.044, 5.742, 8.497], [7.722, 7.093, 4.386], [4.646, 3.864, 11.16], [3.497, 3.134, 2.739], [4.484, 8.611, 5.784], [0.58, 7.334, 10.764], [6.39, 8.356, 2.505], [6.492, 4.69, 9.014], [10.598, 3.747, 7.885], [7.084, 10.779, 2.272], [4.888, 6.332, 3.888], [3.528, 4.471, 8.738], [9.682, 0.322, 9.316], [6.871, 10.802, 8.529], [1.648, 5.145, 3.57], [0.533, 8.124, 2.012], [10.96, 5.308, 5.656], [3.469, 10.772, 7.198], [9.4, 10.781, 6.813], [4.659, 9.334, 9.294], [6.572, 5.413, 2.448], [8.117, 9.884, 4.849], [8.402, 5.214, 7.253], [2.437, 8.215, 8.122], [6.21, 10.555, 11.239], [9.633, 2.284, 5.897], [7.599, 1.182, 4.173], [8.425, 4.452, 4.702], [3.442, 0.112, 9.858], [9.946, 8.805, 8.607], [0.842, 10.611, 8.188], [0.006, 8.53, 4.554], [5.76, 6.322, 0.119], [9.778, 6.059, 9.551], [10.253, 9.618, 11.167], [2.382, 10.29, 4.727], [7.393, 7.921, 6.978], [9.189, 8.972, 2.627], [2.567, 1.984, 0.33], [3.42, 6.579, 1.679], [5.154, 2.718, 7.463], [7.028, 7.477, 9.442], [5.55, 1.769, 9.961], [5.988, 5.756, 6.143], [4.75, 10.144, 3.54], [10.443, 3.124, 10.502], [4.233, 0.321, 1.293], [2.527, 9.524, 1.889], [1.282, 4.366, 10.667], [6.431, 2.225, 1.724], [3.295, 6.976, 10.26], [8.956, 0.841, 0.731], [4.244, 1.183, 4.966], [0.448, 0.755, 11.082], [1.163, 2.266, 4.325], [0.368, 2.846, 1.949], [9.251, 7.231, 0.542], [11.123, 11.157, 4.267], [1.081, 0.107, 2.234], [2.278, 7.708, 4.138], [4.719, 8.557, 0.685], [4.917, 6.728, 8.357], [5.989, 10.755, 6.064], [9.731, 1.544, 3.125], [2.941, 6.15, 6.513], [5.912, 3.619, 4.565], [3.112, 3.737, 5.429]], "Ta": [[5.483, 11.17, 9.705], [7.85, 1.196, 2.304], [2.594, 9.978, 8.676], [9.614, 4.159, 6.224], [11.006, 4.662, 9.42], [1.134, 9.674, 3.558], [2.816, 6.263, 8.461], [4.697, 2.822, 5.676], [6.88, 6.269, 7.76], [5.273, 6.756, 1.847], [5.369, 10.08, 1.788], [5.083, 3.578, 9.33], [0.776, 2.749, 0.171], [5.267, 7.632, 10.042], [3.71, 7.108, 5.13], [6.841, 5.377, 4.335], [10.194, 7.828, 10.289], [4.252, 10.589, 5.414]]}}, "structure_relaxed_by_dft": {"cubic_cell_side_angstrom": 11.29, "positions_angstrom": {"Ge": [[7.81, 8.635, 3.689], [10.102, 0.117, 10.962], [2.341, 3.51, 3.788], [0.239, 1.415, 3.094], [10.143, 7.609, 2.082], [10.358, 10.456, 8.231]], "Hf": [[4.534, 2.431, 1.076], [2.333, 11.181, 0.49], [7.464, 9.904, 6.885], [0.581, 6.418, 4.329], [2.224, 7.908, 0.644], [9.328, 0.564, 4.978]], "O": [[2.066, 9.53, 10.629], [10.349, 6.224, 3.07], [0.94, 5.724, 8.487], [7.717, 7.076, 4.451], [4.662, 3.98, 11.189], [3.628, 3.068, 2.694], [4.549, 8.604, 5.739], [0.557, 7.362, 10.738], [6.397, 8.354, 2.535], [6.43, 4.679, 8.929], [10.356, 3.823, 7.928], [7.153, 10.788, 2.228], [4.92, 6.222, 3.819], [3.465, 4.458, 8.825], [9.655, 0.361, 9.293], [6.796, 10.929, 8.503], [1.582, 4.985, 3.408], [0.542, 8.211, 1.951], [11.025, 5.237, 5.686], [3.442, 10.717, 7.159], [9.379, 10.812, 6.805], [4.627, 9.349, 9.334], [6.65, 5.402, 2.448], [8.106, 9.891, 4.872], [8.25, 5.284, 7.051], [2.403, 8.185, 8.164], [6.251, 10.489, 11.194], [9.669, 2.297, 5.86], [7.621, 1.188, 4.169], [8.514, 4.437, 4.544], [3.394, 0.142, 9.797], [9.836, 8.818, 8.612], [0.801, 10.584, 8.189], [0.148, 8.451, 4.485], [5.778, 6.334, 0.139], [9.667, 6.103, 9.587], [10.266, 9.674, 11.154], [2.422, 10.169, 4.652], [7.235, 8.001, 6.971], [9.216, 8.952, 2.706], [2.595, 2.008, 0.292], [3.41, 6.61, 1.687], [5.008, 2.59, 7.576], [6.993, 7.449, 9.419], [5.425, 1.784, 10.198], [5.781, 5.89, 6.092], [4.807, 10.228, 3.507], [10.43, 3.126, 10.522], [4.262, 0.29, 1.208], [2.535, 9.554, 1.887], [1.231, 4.442, 10.689], [6.473, 2.268, 1.722], [3.29, 6.98, 10.309], [8.985, 0.903, 0.715], [4.167, 1.178, 4.989], [0.48, 0.794, 11.01], [1.287, 2.18, 4.283], [0.387, 2.859, 1.936], [9.258, 7.277, 0.608], [11.139, 11.139, 4.232], [1.052, 0.132, 2.16], [2.473, 7.365, 4.314], [4.725, 8.552, 0.718], [4.857, 6.737, 8.39], [5.982, 10.825, 6.034], [9.753, 1.548, 3.123], [2.935, 6.057, 6.642], [6.025, 3.59, 4.776], [3.198, 3.797, 5.351]], "Ta": [[5.433, 11.182, 9.725], [7.881, 1.23, 2.292], [2.564, 9.973, 8.655], [9.581, 4.175, 6.15], [10.887, 4.702, 9.448], [1.107, 9.713, 3.479], [2.725, 6.239, 8.524], [4.693, 2.769, 5.746], [6.791, 6.32, 7.736], [5.261, 6.761, 1.88], [5.432, 10.093, 1.764], [5.034, 3.579, 9.364], [0.807, 2.789, 0.155], [5.235, 7.628, 10.083], [3.953, 6.925, 5.32], [6.866, 5.342, 4.311], [10.149, 7.875, 10.329], [4.247, 10.548, 5.379]]}}, "run_times": ["melt and quench on the learned potential PET-MAD-S 1.6 (with VASP's single points, to correct its pressure), 6 runs (99 to 102 atoms): 6,813 to 9,358 s each on 4 vCPUs (AMD EPYC).", "r²SCAN+rVV10 relaxation in VASP, 6 runs (99 to 102 atoms): 675 to 2,355 s each on 16 vCPUs (AMD EPYC, Intel Xeon).", "r²SCAN response to a field in VASP, 4 runs (99 to 102 atoms): 1,141 to 3,277 s each on 16 vCPUs (AMD EPYC, Intel Xeon).", "r²SCAN+rVV10 force constants in VASP, 4 runs (99 to 102 atoms): 903 to 1,805 s each on 16 vCPUs (AMD EPYC, Intel Xeon).", "r²SCAN+rVV10 elastic constants in VASP, 6 runs (99 to 102 atoms): 1,843 to 3,317 s each on 16 vCPUs (AMD EPYC).", "HSE06 levels in VASP, 4 runs (99 to 102 atoms): 242 to 320 s each on 16 vCPUs (AMD EPYC, Intel Xeon).", "r²SCAN optical spectrum in VASP, 4 runs (99 to 102 atoms): 569 to 1,512 s each on 16 vCPUs (AMD EPYC, Intel Xeon).", "r²SCAN response to a field in VASP (again, by damped steps, as the Born charges had missed their sum rule) (102 atoms): 4,341 s on 16 vCPUs (AMD EPYC)."]}